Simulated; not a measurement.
{"formula": "VIrPtZn", "space_group": "P4mm", "property": "relaxed structure and formation energy", "method": {"name": "r²SCAN", "program": "our DFT code", "known_error": "On magnetic metals in our tests, it missed measured formation enthalpies by 0.08 eV per atom and volumes by 2% on average. Its competing phases and elements may have used any of our builds. Put on one zero, their energies agreed within 0.13 meV per atom in nine of ten, but about one magnetic run in fifty ended in another state."}, "notes": ["A learned potential took the relaxation's first steps, and DFT finished it. No distortion of lower symmetry was looked for, except any that an order of spins or orbitals brings, so the crystal may be unstable against one.", "The values with spin–orbit coupling rest on a further run, with no atom moved and the spins started along c. All the others leave it out. In our tests on six compounds, our DFT code and VASP differed by 0.01 eV per atom on average in the coupling's effect on the formation energy.", "The hull is built from a list of measured and predicted phases of these elements, in the same method. Most of those were relaxed by a learned potential and then loosely by DFT, which in a few left the potential's cell as it was.", "In our tests the cohesive energies of 22 transition metals missed by 0.4 eV per atom on average, and a compound carries its elements' errors in proportion.", "The states at the Fermi level are averaged over about 0.1 eV.", "The formation energy is relative to bcc V, fcc Ir, fcc Pt and hcp Zn.", "Our list of phases has no other structure of this formula, so none was compared.", "r²SCAN can give a metal moments that are too large, or that the real one lacks, and can choose the wrong order."], "values": {"formation_energy_eV_per_atom": -0.572, "energy_above_hull_meV_per_atom": 47, "cohesive_energy_eV_per_atom": 5.31, "band_gap_eV": 0.0, "states_at_fermi_level_per_eV_per_atom": 0.37, "unenhanced_sommerfeld_coefficient_mJ_per_K2_per_mol_of_atoms": 0.87, "density_g_per_cm3": 14.92, "volume_Å3_per_atom": 14.01, "magnetic_order": "antiferromagnetic", "kind_of_order_is_decided_in_this_method": true, "net_moment_μB_per_formula_unit": 0.0, "formation_energy_with_spin_orbit_eV_per_atom": -0.557, "band_gap_with_spin_orbit_eV": 0.0, "states_at_fermi_level_with_spin_orbit_per_eV_per_atom": 0.36, "dimensions_of_bonding": 3, "is_polar": true, "nearest_neighbours_Å": {"V–Ir": 2.57, "Ir–Zn": 2.68, "Pt–Zn": 2.69}, "neighbours": {"V": "4 Ir at 2.57 Å, 4 Pt at 2.72 Å and 4 V at 2.81 Å [cuboctahedron]", "Ir": "4 V at 2.57 Å, 4 Zn at 2.68 Å and 4 Ir at 2.81 Å [cuboctahedron]", "Pt": "4 Zn at 2.69 Å, 4 V at 2.72 Å and 4 Pt at 2.81 Å [cuboctahedron]", "Zn": "4 Ir at 2.68 Å, 4 Pt at 2.69 Å and 4 Zn at 2.81 Å [cuboctahedron]"}, "shortest_distances_of_other_pairs_Å": {"V–Zn": 3.43, "Ir–Pt": 3.48}, "lowest_mixture_of_other_formulas": [{"formula": "VIr", "space_group": "Cmmm", "share_of_atoms": 0.5, "formation_energy_eV_per_atom": -0.605, "structure_is_from": "the Materials Project"}, {"formula": "PtZn", "space_group": "P4/mmm", "share_of_atoms": 0.5, "formation_energy_eV_per_atom": -0.632, "structure_is_from": "the Materials Project"}], "energy_above_that_mixture_meV_per_atom": 47}, "structure": {"cell": {"a": 2.808, "c": 7.106}, "sites": [["V", "1a", 0, 0, 0], ["Ir", "1b", 0.5, 0.5, 0.2287], ["Pt", "1b", 0.5, 0.5, 0.7385], ["Zn", "1a", 0, 0, 0.4825]], "relaxed_in": "r²SCAN", "before_relaxation": {"source": "a calculated one from the Alexandria database", "space_group": "P4mm", "cell": {"a": 2.804, "c": 7.266}, "sites": [["V", "1a", 0, 0, 0], ["Ir", "1b", 0.5, 0.5, 0.2314], ["Pt", "1b", 0.5, 0.5, 0.7442], ["Zn", "1a", 0, 0, 0.4858]]}}, "run_times": {"relaxation_and_ground_state": ["The learned potential PET-OMat, first guess at the structure, which DFT may not use (4 atoms): 7 s on 4 vCPUs (AMD EPYC).", "Our DFT code, r²SCAN single point, 10 runs: from 8 s (4 atoms, 144 k-points, spin-polarised) to 53 s (16 atoms, 196 k-points, spin-polarised, light settings) on 4 vCPUs (AMD EPYC), summing to 3.5 min.", "Our DFT code, r²SCAN single point, 5 runs (spin-polarised): from 20 s (8 atoms, 780 k-points) to 69 s (16 atoms, 1,152 k-points) on 16 vCPUs (AMD EPYC), summing to 2.6 min.", "Our DFT code, r²SCAN relaxation (4 atoms, 726 k-points, spin-polarised, 5 steps): 22 s on 4 vCPUs (AMD EPYC).", "Our DFT code, r²SCAN relaxation, 6 runs (spin-polarised): from 22 s (4 atoms, 3,888 k-points, 5 steps) to 1.8 min (16 atoms, 1,152 k-points, 6 steps) on 16 vCPUs (AMD EPYC), summing to 4.1 min.", "Our DFT code, r²SCAN single point, 2 runs (8 atoms, spin-polarised, light settings): 2.9 min (384 k-points) and 3.2 min (400 k-points) on 4 vCPUs (AMD EPYC).", "Our DFT code, r²SCAN single point with band energies (8 atoms, 2,304 k-points, bands at 198 k-points, spin-polarised): 36 s on 16 vCPUs (AMD EPYC).", "Our DFT code, r²SCAN single point with density of states (8 atoms, 162 k-points, 1,296-point k-mesh for the density of states, spin-polarised): 14 s on 16 vCPUs (AMD EPYC).", "Our DFT code, r²SCAN+SOC single point with density of states (8 atoms, 162 k-points, 1,296-point k-mesh for the density of states): 26 s on 16 vCPUs (AMD EPYC).", "Together these used 2.8 vCPU-hours."]}}